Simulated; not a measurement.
{"material": "Zr on InGaP₂(110)", "family": "semiconductors under one contact", "design": {"semiconductor": "InGaP2", "face": "(110)", "contact": "Zr"}, "name": "Zr on InGaP₂(110)", "semiconductor": "InGaP2", "semiconductor_face": "(110)", "contact": "Zr", "contact_structure": "hcp", "contact_space_group": "P6_3/mmc", "spin": "none, so any magnetic order is left out", "terminating_element": null, "segregated_element": null, "method": "Periodic cells of alternating semiconductor and contact, each with two interfaces and its own orientation of the contact, which takes the strain. The learned potential PET-MAD chose each cell's endings and arrangement. Our DFT code then relaxed all but the semiconductor's middle in r²SCAN (PAW, 480 eV). A barrier joins r²SCAN's Fermi level to the bulk's HSE06 band edges through the electrostatic potential in that middle, with spin–orbit coupling in the valence edge. It and the interface energy are means of the cell's two interfaces. The interface energy is against the bulk semiconductor and the strained contact, whose strain energy is the learned potential's, at the chemical potentials given, which are in the middle of any range that is left free, and against the pure element for any added atoms. That with no reservoir has each cell at the potentials that favour it least, of those that the two crystals allow with the difference between the two mixed elements held as given. A relaxation has settled once its forces are under 0.12 eV/Å and the next step promises under 0.03 eV, or once they are under 0.35 eV/Å and two steps have gained under 0.03 eV.", "check_against_measurements": {"summary": "The calculated electron barriers were compared with 84 published values, for cleanly laid metals and a few silicides on 16 semiconductors, and their difference between two semiconductors under one contact was 0.42 eV off (root mean square), or 0.38 eV without two partly finished cases. Diamond, SiC, GaN and ZnO were then set aside, as their barriers had been 0.6 to 1.2 eV off in separate checks of changing the contact, and on the other eleven it was 0.30 eV off, against 0.58 eV for predicting none, with barriers that were 0.16 eV too low on average, and nearly 0.4 eV on ZnS, ZnTe and CdTe. The difference between two contacts on one III–V crystal was worse than predicting none, and so was that between two nitrides or other such compounds on Si or Ge. On Ge, counting a later comparison, six of the seven contacts that were calculated under 0.35 eV measure 0.49 to 0.60. The ordered alloys, InAs, GaSb, AlSb, AlP, BP, BAs, BeTe, CdSe, the polar faces of CdS, compound contacts on any of these but Si and Ge, hole barriers, interface energies and the effect of changing the face are unchecked.", "properties": {"electron barrier": {"bar": "missed, with an error in a change of 0.42 eV, against a bar of 0.40 and 1.50 for predicting no change, once two partly finished cases are counted", "least_change_taken_as_resolved": "0.45 eV"}}, "failed": {"a barrier's change between two contacts on one III–V crystal": "an error in a change of 0.22 eV, against a bar of 0.40 and 0.17 for predicting no change", "a barrier's change between two nitrides or other such compounds on Si or Ge": "an error in a change of 0.36 eV, against a bar of 0.40 and 0.26 for predicting no change"}}, "notes": ["every interface is clean and at 0 K; the search lets the outer 3 to 4 Å of each crystal mix, which for a reactive metal can take up most or all of the contact, as that may be only 11 Å thick", "the search is short and can miss the lowest arrangement, and the barriers have no image lowering or band bending", "the k-mesh is shifted to leave out the zone's centre, so states at a band's very edge aren't sampled; a negative barrier means that the Fermi level lies in the band, and its size is rough", "VASP supplied the band edges' small steps from the k-mesh to the true extrema, and the spin–orbit shift", "the two mixed elements' chemical potentials differ as the energies of formation of InP and GaP do, or as nearly as the contact allows", "InGaP₂ is an ordered crystal, which stands for the alloy with equal parts"], "caution": "Some of these results are doubtful; see the notes after them.", "electron_barrier_eV": 0.86, "hole_barrier_eV": 0.87, "hse06_band_gap_eV": 1.73, "interface_energy_J_per_m2": -2.04, "interface_energy_with_no_reservoir_J_per_m2": -1.9, "values_are": "means over the cells", "cells_without_a_result": 0, "barrier_standard_error_eV": 0.11, "barrier_standard_error_is": "from these cells' scatter", "chemical_potentials_against_the_elements_eV": {"In": -0.35, "Ga": -0.64, "P": -0.35, "Zr": 0.0}, "cells": [{"contact_face": "(0001)", "contact_strains_percent": [3.5, 1.0], "area_angstrom2": 114.3, "formula": "Ga30In30P67Zr73", "electron_barrier_eV": 0.83, "hole_barrier_eV": 0.9, "interface_energy_J_per_m2": -2.21, "depth_of_the_deepest_atom_whose_bonding_differs_from_the_bulks_angstrom": 4.0, "k_mesh": [4, 2, 1], "largest_force_eV_per_angstrom": 0.128, "relaxation_settled": true, "thickest_mixed_layer_angstrom": 4.1, "contact_atoms": 73, "contact_atoms_over_3.6_angstrom_from_the_semiconductors": 25, "structure_from_the_learned_potential": {"lattice_angstrom": [[-8.004, 5.714, 0.0], [-4.002, -11.427, 0.0], [-0.259, 5.318, 39.051]], "species": ["Zr", "Zr", "Zr", "Zr", "Zr", "Zr", "Zr", "Zr", "Zr", "Zr", "Zr", "Zr", "P", "P", "P", "P", "P", "P", "P", "In", "Zr", "Zr", "Zr", "Zr", "Zr", "Zr", "Zr", "Zr", "Zr", "P", "Ga", "In", "P", "Zr", "P", "P", "Zr", "In", "In", "P", "Zr", "Ga", "Ga", "Ga", "Ga", "In", "In", "P", "In", "In", "In", "P", "P", "P", "P", "Ga", "P", "Ga", "P", "Ga", "P", "Ga", "P", "Ga", "P", "P", "In", "P", "In", "P", "In", "P", "In", "P", "In", "Ga", "P", "Ga", "P", "Ga", "P", "Ga", "P", "Ga", "P", "P", "In", "P", "In", "P", "In", "P", "In", "P", "In", "Ga", "P", "Ga", "P", "Ga", "P", "Ga", "P", "Ga", "P", "P", "In", "P", "In", "P", "In", "P", "In", "P", "In", "Ga", "P", "Ga", "P", "Ga", "P", "Ga", "P", "Ga", "P", "P", "P", "P", "In", "P", "In", "In", "In", "Ga", "P", "In", "Ga", "Ga", "Zr", "P", "P", "Ga", "Zr", "P", "Zr", "Zr", "P", "P", "P", "P", "Zr", "Zr", "Zr", "Zr", "Zr", "Zr", "In", "Zr", "Zr", "Zr", "Ga", "P", "P", "P", "Zr", "Zr", "Zr", "Zr", "Zr", "Zr", "Zr", "Zr", "Zr", "Zr", "Zr", "Zr", "Zr", "Zr", "Zr", "Zr", "Zr", "Zr", "Zr", "Zr", "Zr", "Zr", "Zr", "Zr", "Zr", "Zr", "Zr", "Zr", "Zr", "Zr", "Zr", "Zr", "Zr", "Zr", "Zr", "Zr"], "cartesian_positions_angstrom": [[-9.03, 2.191, -16.314], [-9.44, -1.098, -16.242], [-4.409, -8.107, -16.344], [-6.74, -2.955, -16.287], [-7.234, -6.178, -16.041], [-6.17, 3.834, -16.048], [-3.434, 1.955, -15.989], [-0.736, 0.034, -16.032], [-3.498, -1.373, -15.997], [-3.952, -4.61, -15.985], [-6.519, 0.254, -15.893], [-9.863, -4.308, -15.493], [-3.365, -6.534, -14.494], [-5.905, -4.631, -14.396], [-4.541, 0.256, -14.247], [-8.044, -1.994, -14.19], [-4.362, -9.595, -14.095], [-8.929, -6.342, -13.961], [-2.839, -3.192, -13.982], [-8.478, 3.721, -13.833], [-9.086, 0.553, -13.62], [-5.92, -7.306, -13.515], [-5.252, -2.182, -13.524], [-5.22, 2.557, -13.303], [-2.42, 0.59, -12.834], [-10.349, -2.403, -12.821], [-7.743, -4.312, -12.692], [-4.145, -5.114, -12.49], [-11.103, -5.536, -12.438], [-7.243, -8.692, -11.628], [-7.235, 2.87, -11.512], [-7.302, -1.24, -11.468], [-9.912, -0.346, -11.254], [-2.091, -3.31, -11.231], [-6.202, -5.903, -11.136], [-9.641, -4.153, -10.733], [-4.795, -8.136, -10.631], [-5.348, 0.994, -10.479], [-5.375, -3.276, -10.577], [-1.148, 0.746, -10.556], [-8.555, -6.69, -10.589], [-3.21, -0.84, -10.271], [-8.333, 4.432, -9.915], [-8.23, 0.673, -9.592], [-3.446, -5.143, -9.532], [-9.89, -2.995, -8.224], [-5.923, 2.664, -8.115], [-3.922, -7.01, -8.156], [-2.071, -3.008, -8.075], [-6.159, -8.629, -8.076], [-5.975, -2.729, -7.962], [-8.076, -6.946, -8.017], [-8.044, -1.216, -8.006], [-3.892, -1.251, -7.941], [-7.961, 4.106, -7.685], [-8.004, -5.714, -6.003], [-6.003, 1.308, -6.003], [-8.004, 0.0, -6.003], [-10.005, -4.406, -6.003], [-4.002, -5.714, -6.003], [-2.001, 1.308, -6.003], [-4.002, 0.0, -6.003], [-6.003, -4.406, -6.003], [0.0, 0.0, -6.003], [-2.001, -4.406, -6.003], [-8.004, -7.021, -4.002], [-6.003, 2.857, -4.002], [-8.004, -1.308, -4.002], [-10.005, -2.857, -4.002], [-4.002, -7.021, -4.002], [-6.003, -8.57, -4.002], [-4.002, -1.308, -4.002], [-6.003, -2.857, -4.002], [-8.004, 4.406, -4.002], [-2.001, -2.857, -4.002], [-8.004, -5.714, -2.001], [-6.003, 1.308, -2.001], [-8.004, 0.0, -2.001], [-10.005, -4.406, -2.001], [-4.002, -5.714, -2.001], [-2.001, 1.308, -2.001], [-4.002, 0.0, -2.001], [-6.003, -4.406, -2.001], [0.0, 0.0, -2.001], [-2.001, -4.406, -2.001], [-8.004, -7.021, 0.0], [-6.003, 2.857, 0.0], [-8.004, -1.308, 0.0], [-10.005, -2.857, 0.0], [-4.002, -7.021, 0.0], [-6.003, -8.57, 0.0], [-4.002, -1.308, 0.0], [-6.003, -2.857, 0.0], [-8.004, 4.406, 0.0], [-2.001, -2.857, 0.0], [-8.004, -5.714, 2.001], [-6.003, 1.308, 2.001], [-8.004, 0.0, 2.001], [-10.005, -4.406, 2.001], [-4.002, -5.714, 2.001], [-2.001, 1.308, 2.001], [-4.002, 0.0, 2.001], [-6.003, -4.406, 2.001], [0.0, 0.0, 2.001], [-2.001, -4.406, 2.001], [-8.004, -7.021, 4.002], [-6.003, 2.857, 4.002], [-8.004, -1.308, 4.002], [-10.005, -2.857, 4.002], [-4.002, -7.021, 4.002], [-6.003, -8.57, 4.002], [-4.002, -1.308, 4.002], [-6.003, -2.857, 4.002], [-8.004, 4.406, 4.002], [-2.001, -2.857, 4.002], [-8.004, -5.714, 6.003], [-6.003, 1.308, 6.003], [-8.004, 0.0, 6.003], [-10.005, -4.406, 6.003], [-4.002, -5.714, 6.003], [-2.001, 1.308, 6.003], [-4.002, 0.0, 6.003], [-6.003, -4.406, 6.003], [0.0, 0.0, 6.003], [-2.001, -4.406, 6.003], [-7.924, 4.26, 7.801], [-7.895, -7.189, 7.889], [-8.114, -1.261, 7.992], [-5.844, -2.884, 8.001], [-4.006, -0.937, 8.149], [-2.1, -2.789, 8.039], [-10.072, -3.015, 8.126], [-5.941, 2.65, 8.204], [-2.058, -5.671, 8.939], [-4.062, -7.024, 8.205], [-5.951, -9.025, 8.342], [-0.22, 0.132, 9.467], [-8.176, -6.159, 9.912], [-6.276, -0.539, 9.925], [-8.072, 1.213, 10.146], [-10.069, -4.62, 10.267], [-5.676, -3.764, 10.481], [-2.924, 0.261, 10.521], [-5.061, 1.799, 10.684], [-5.434, -6.55, 10.687], [-2.396, -3.694, 10.878], [-0.944, -1.513, 11.125], [-7.925, -2.335, 11.086], [-4.412, -1.796, 11.438], [-3.294, -6.225, 12.054], [-7.782, -4.699, 12.129], [-7.244, 2.429, 12.275], [-11.32, -5.714, 12.357], [-8.743, -0.2, 12.23], [-10.187, -2.817, 12.375], [-7.913, -8.063, 12.462], [-5.233, -9.229, 12.74], [-4.402, -4.102, 13.022], [-6.413, -1.83, 13.121], [-2.541, -1.389, 13.193], [-4.701, 0.624, 13.346], [-6.319, -6.122, 13.615], [-1.532, -3.802, 13.7], [-5.99, 4.083, 13.715], [-2.928, -6.281, 14.912], [-8.691, -5.742, 15.133], [-8.035, 3.919, 15.239], [-3.398, -9.597, 15.267], [-8.573, -2.472, 15.28], [-2.383, 0.686, 15.249], [-5.128, 2.433, 15.466], [-7.77, 0.623, 15.217], [-5.921, -4.234, 15.529], [-5.972, -7.762, 15.521], [-5.004, -1.143, 15.621], [-2.933, -3.288, 15.826], [-4.76, -2.814, 18.273], [-7.269, -1.02, 17.838], [-7.856, -4.265, 17.892], [-7.946, -7.438, 17.895], [-4.339, 0.633, 17.909], [-1.836, -5.014, 17.897], [-10.456, -2.363, 17.877], [-10.691, -5.799, 17.739], [-7.117, 2.368, 17.888], [-4.827, -6.041, 17.831], [-5.29, -9.588, 17.946], [-1.786, -1.344, 17.826], [-5.92, -4.565, 20.463], [-8.351, -2.462, 20.419], [-8.806, -5.828, 20.515], [-4.948, 2.39, 20.42], [-5.495, -0.789, 20.499], [-3.083, -6.221, 20.583], [-3.253, -9.683, 20.429], [-7.771, 4.295, 20.344], [-8.166, 0.766, 20.485], [-5.946, -7.723, 20.394], [-2.511, 0.233, 20.359], [-2.585, -3.092, 20.411]]}, "structure_relaxed_in_r2scan": {"lattice_angstrom": [[-8.004, 5.714, 0.0], [-4.002, -11.427, 0.0], [-0.18, 5.404, 38.991]], "species": ["Zr", "Zr", "Zr", "Zr", "Zr", "Zr", "Zr", "Zr", "Zr", "Zr", "Zr", "Zr", "P", "P", "P", "P", "P", "P", "P", "In", "Zr", "Zr", "Zr", "Zr", "Zr", "Zr", "Zr", "Zr", "Zr", "P", "Ga", "In", "P", "Zr", "P", "P", "Zr", "In", "In", "P", "Zr", "Ga", "Ga", "Ga", "Ga", "In", "In", "P", "In", "In", "In", "P", "P", "P", "P", "Ga", "P", "Ga", "P", "Ga", "P", "Ga", "P", "Ga", "P", "P", "In", "P", "In", "P", "In", "P", "In", "P", "In", "Ga", "P", "Ga", "P", "Ga", "P", "Ga", "P", "Ga", "P", "P", "In", "P", "In", "P", "In", "P", "In", "P", "In", "Ga", "P", "Ga", "P", "Ga", "P", "Ga", "P", "Ga", "P", "P", "In", "P", "In", "P", "In", "P", "In", "P", "In", "Ga", "P", "Ga", "P", "Ga", "P", "Ga", "P", "Ga", "P", "P", "P", "P", "In", "P", "In", "In", "In", "Ga", "P", "In", "Ga", "Ga", "Zr", "P", "P", "Ga", "Zr", "P", "Zr", "Zr", "P", "P", "P", "P", "Zr", "Zr", "Zr", "Zr", "Zr", "Zr", "In", "Zr", "Zr", "Zr", "Ga", "P", "P", "P", "Zr", "Zr", "Zr", "Zr", "Zr", "Zr", "Zr", "Zr", "Zr", "Zr", "Zr", "Zr", "Zr", "Zr", "Zr", "Zr", "Zr", "Zr", "Zr", "Zr", "Zr", "Zr", "Zr", "Zr", "Zr", "Zr", "Zr", "Zr", "Zr", "Zr", "Zr", "Zr", "Zr", "Zr", "Zr", "Zr"], "cartesian_positions_angstrom": [[-9.187, 2.154, -16.375], [-9.553, -1.146, -16.292], [-4.472, -8.198, -16.434], [-6.806, -2.949, -16.336], [-7.289, -6.246, -16.015], [-6.195, 3.777, -16.081], [-3.277, 1.924, -15.88], [-0.803, -0.219, -16.018], [-3.672, -1.408, -16.083], [-4.051, -4.624, -16.078], [-6.723, 0.307, -15.596], [-9.951, -4.344, -15.607], [-3.575, -6.612, -14.591], [-5.965, -4.65, -14.46], [-4.537, 0.273, -14.223], [-8.259, -2.188, -14.233], [-4.55, -9.74, -14.208], [-9.063, -6.29, -14.08], [-2.891, -3.124, -14.099], [-8.166, 3.214, -13.806], [-9.419, 0.351, -13.712], [-5.949, -7.35, -13.523], [-5.404, -2.166, -13.55], [-5.003, 2.693, -13.296], [-2.456, 0.556, -12.725], [-10.546, -2.552, -12.978], [-7.817, -4.415, -12.793], [-4.2, -5.05, -12.559], [-11.156, -5.655, -12.511], [-7.143, -8.665, -11.536], [-6.87, 3.141, -11.357], [-6.947, 0.401, -12.128], [-10.262, -0.587, -11.261], [-1.845, -3.478, -11.209], [-6.157, -5.874, -11.162], [-9.648, -4.197, -10.867], [-4.66, -8.112, -10.594], [-4.9, 1.072, -10.27], [-5.64, -3.082, -10.741], [-0.991, 0.754, -10.542], [-8.432, -6.661, -10.458], [-3.004, -0.944, -10.282], [-8.281, 4.435, -9.866], [-8.45, 0.322, -9.704], [-3.694, -5.059, -9.594], [-9.947, -2.994, -8.253], [-5.834, 2.692, -8.083], [-3.939, -6.919, -8.136], [-2.009, -3.111, -8.129], [-6.074, -8.646, -8.097], [-5.928, -2.803, -8.036], [-8.004, -6.957, -7.94], [-8.029, -1.286, -8.002], [-3.835, -1.305, -7.958], [-7.929, 4.063, -7.651], [-8.004, -5.714, -6.003], [-6.003, 1.308, -6.003], [-8.004, 0.0, -6.003], [-10.005, -4.406, -6.003], [-4.002, -5.714, -6.003], [-2.001, 1.308, -6.003], [-4.002, 0.0, -6.003], [-6.003, -4.406, -6.003], [0.0, 0.0, -6.003], [-2.001, -4.406, -6.003], [-8.004, -7.021, -4.002], [-6.003, 2.857, -4.002], [-8.004, -1.308, -4.002], [-10.005, -2.857, -4.002], [-4.002, -7.021, -4.002], [-6.003, -8.57, -4.002], [-4.002, -1.308, -4.002], [-6.003, -2.857, -4.002], [-8.004, 4.406, -4.002], [-2.001, -2.857, -4.002], [-8.004, -5.714, -2.001], [-6.003, 1.308, -2.001], [-8.004, 0.0, -2.001], [-10.005, -4.406, -2.001], [-4.002, -5.714, -2.001], [-2.001, 1.308, -2.001], [-4.002, 0.0, -2.001], [-6.003, -4.406, -2.001], [0.0, 0.0, -2.001], [-2.001, -4.406, -2.001], [-8.004, -7.021, 0.0], [-6.003, 2.857, 0.0], [-8.004, -1.308, 0.0], [-10.005, -2.857, 0.0], [-4.002, -7.021, 0.0], [-6.003, -8.57, 0.0], [-4.002, -1.308, 0.0], [-6.003, -2.857, 0.0], [-8.004, 4.406, 0.0], [-2.001, -2.857, 0.0], [-8.004, -5.714, 2.001], [-6.003, 1.308, 2.001], [-8.004, 0.0, 2.001], [-10.005, -4.406, 2.001], [-4.002, -5.714, 2.001], [-2.001, 1.308, 2.001], [-4.002, 0.0, 2.001], [-6.003, -4.406, 2.001], [0.0, 0.0, 2.001], [-2.001, -4.406, 2.001], [-8.004, -7.021, 4.002], [-6.003, 2.857, 4.002], [-8.004, -1.308, 4.002], [-10.005, -2.857, 4.002], [-4.002, -7.021, 4.002], [-6.003, -8.57, 4.002], [-4.002, -1.308, 4.002], [-6.003, -2.857, 4.002], [-8.004, 4.406, 4.002], [-2.001, -2.857, 4.002], [-8.004, -5.714, 6.003], [-6.003, 1.308, 6.003], [-8.004, 0.0, 6.003], [-10.005, -4.406, 6.003], [-4.002, -5.714, 6.003], [-2.001, 1.308, 6.003], [-4.002, 0.0, 6.003], [-6.003, -4.406, 6.003], [0.0, 0.0, 6.003], [-2.001, -4.406, 6.003], [-7.939, 4.267, 7.818], [-7.853, -7.145, 7.904], [-8.124, -1.279, 7.987], [-5.846, -2.887, 7.984], [-4.017, -0.92, 8.151], [-2.13, -2.806, 8.079], [-10.088, -3.022, 8.13], [-5.899, 2.711, 8.168], [-2.076, -5.69, 8.975], [-4.088, -7.029, 8.2], [-5.988, -9.05, 8.364], [-0.253, 0.145, 9.486], [-8.195, -6.13, 9.938], [-6.25, -0.579, 9.919], [-8.05, 1.181, 10.157], [-10.105, -4.604, 10.28], [-5.815, -3.719, 10.486], [-2.969, 0.268, 10.509], [-5.086, 1.84, 10.612], [-5.44, -6.517, 10.645], [-2.385, -3.734, 10.898], [-0.98, -1.511, 11.122], [-7.942, -2.312, 11.079], [-4.402, -1.858, 11.415], [-3.298, -6.203, 12.02], [-7.867, -4.68, 12.177], [-7.218, 2.428, 12.271], [-11.392, -5.678, 12.363], [-8.751, -0.196, 12.253], [-10.223, -2.783, 12.406], [-7.888, -8.143, 12.476], [-5.22, -9.188, 12.705], [-4.448, -4.142, 13.008], [-6.392, -1.864, 13.141], [-2.593, -1.367, 13.191], [-4.938, 0.657, 13.473], [-6.372, -6.123, 13.556], [-1.557, -3.785, 13.686], [-5.968, 4.14, 13.653], [-2.79, -6.208, 14.928], [-8.688, -5.689, 15.127], [-8.015, 3.985, 15.228], [-3.347, -9.562, 15.264], [-8.53, -2.456, 15.266], [-2.417, 0.695, 15.19], [-5.145, 2.561, 15.518], [-7.682, 0.672, 15.157], [-5.89, -4.328, 15.564], [-5.929, -7.75, 15.442], [-5.117, -1.195, 15.68], [-2.988, -3.214, 15.795], [-4.763, -2.86, 18.251], [-7.338, -0.94, 17.813], [-7.852, -4.184, 17.865], [-7.88, -7.235, 17.861], [-4.274, 0.672, 17.802], [-1.848, -4.942, 17.823], [-10.383, -2.316, 17.827], [-10.641, -5.75, 17.733], [-7.193, 2.406, 17.892], [-4.727, -6.103, 17.778], [-5.289, -9.56, 17.848], [-1.77, -1.25, 17.747], [-5.92, -4.68, 20.415], [-8.254, -2.493, 20.412], [-8.849, -5.72, 20.507], [-4.929, 2.41, 20.257], [-5.51, -0.756, 20.39], [-3.096, -6.212, 20.5], [-3.257, -9.63, 20.394], [-7.731, 4.435, 20.352], [-8.206, 0.734, 20.458], [-5.954, -7.712, 20.32], [-2.53, 0.241, 20.257], [-2.491, -3.075, 20.301]]}}, {"contact_face": "(10-11)", "contact_strains_percent": [-1.3, -2.7], "area_angstrom2": 91.5, "formula": "Ga24In27P57Zr59", "electron_barrier_eV": 1.14, "hole_barrier_eV": 0.59, "interface_energy_J_per_m2": -2.13, "depth_of_the_deepest_atom_whose_bonding_differs_from_the_bulks_angstrom": 4.0, "k_mesh": [4, 4, 1], "largest_force_eV_per_angstrom": 0.105, "relaxation_settled": true, "thickest_mixed_layer_angstrom": 4.7, "contact_atoms": 59, "contact_atoms_over_3.6_angstrom_from_the_semiconductors": 20, "structure_from_the_learned_potential": {"lattice_angstrom": [[8.004, 5.714, 0.0], [-8.004, 5.714, 0.0], [2.458, 1.883, 41.0]], "species": ["Zr", "Zr", "Zr", "Zr", "Zr", "Zr", "Zr", "Zr", "Zr", "Zr", "In", "P", "P", "P", "Zr", "P", "P", "Zr", "Zr", "P", "Zr", "Zr", "Zr", "Zr", "Zr", "Zr", "P", "P", "P", "In", "In", "In", "P", "Ga", "Ga", "Ga", "Ga", "In", "In", "In", "In", "P", "P", "P", "P", "Ga", "P", "Ga", "P", "Ga", "P", "Ga", "P", "P", "In", "P", "In", "P", "In", "P", "In", "Ga", "P", "Ga", "P", "Ga", "P", "Ga", "P", "P", "In", "P", "In", "P", "In", "P", "In", "Ga", "P", "Ga", "P", "Ga", "P", "Ga", "P", "P", "In", "P", "In", "P", "In", "P", "In", "Ga", "P", "Ga", "P", "Ga", "P", "Ga", "P", "P", "P", "P", "In", "In", "In", "P", "In", "Ga", "Ga", "P", "Ga", "P", "P", "Zr", "In", "In", "P", "P", "In", "Ga", "Zr", "Zr", "P", "Zr", "Zr", "Zr", "Zr", "Zr", "Zr", "Zr", "P", "P", "P", "P", "P", "Zr", "Zr", "Zr", "Zr", "Zr", "Zr", "Zr", "Zr", "Zr", "Zr", "Zr", "Zr", "Zr", "Zr", "Zr", "Zr", "Zr", "Zr", "Zr", "Zr", "Zr", "Zr", "Zr", "Zr", "Zr", "Zr", "Zr", "Zr", "Zr", "Zr"], "cartesian_positions_angstrom": [[-1.325, 1.334, -17.065], [-5.965, 6.85, -17.04], [3.55, 6.819, -16.718], [-2.793, 6.748, -16.536], [5.297, 4.176, -16.561], [1.67, 4.205, -16.311], [-5.094, 4.151, -16.031], [0.39, 7.147, -15.93], [-0.022, 10.413, -15.689], [-1.851, 4.01, -15.644], [0.438, 1.877, -14.771], [3.748, 4.96, -14.761], [-1.595, 8.394, -14.611], [2.583, 7.868, -14.462], [-4.455, 8.092, -14.383], [-3.759, 5.514, -14.274], [0.121, 4.992, -14.325], [5.485, 6.885, -14.138], [0.643, 8.973, -13.103], [-0.332, 11.388, -13.072], [-1.664, 6.27, -13.036], [2.178, 5.728, -12.918], [-3.929, 3.479, -12.658], [5.416, 4.234, -12.608], [-5.786, 6.153, -12.324], [0.158, 3.188, -12.201], [2.86, 3.233, -12.053], [4.402, 6.622, -11.701], [-1.908, 4.314, -11.17], [2.152, 7.851, -10.651], [-0.795, 8.117, -10.624], [-3.561, 7.614, -10.519], [0.958, 1.497, -10.275], [0.219, 5.423, -10.295], [-4.127, 4.947, -10.196], [-0.458, 11.083, -9.869], [5.186, 6.11, -9.54], [-2.038, 2.689, -8.194], [1.878, 2.832, -8.14], [-2.099, 8.574, -7.957], [2.055, 8.507, -7.991], [3.976, 4.536, -8.081], [-0.089, 4.445, -8.059], [-3.964, 4.357, -7.918], [0.014, 9.998, -7.832], [-4.002, 5.714, -6.003], [2.001, 7.021, -6.003], [8.004, 5.714, -6.003], [-2.001, 7.021, -6.003], [0.0, 5.714, -6.003], [6.003, 7.021, -6.003], [4.002, 5.714, -6.003], [-6.003, 7.021, -6.003], [-4.002, 4.406, -4.002], [2.001, 8.57, -4.002], [0.0, 10.119, -4.002], [-2.001, 8.57, -4.002], [0.0, 4.406, -4.002], [-2.001, 2.857, -4.002], [4.002, 4.406, -4.002], [2.001, 2.857, -4.002], [-4.002, 5.714, -2.001], [2.001, 7.021, -2.001], [8.004, 5.714, -2.001], [-2.001, 7.021, -2.001], [0.0, 5.714, -2.001], [6.003, 7.021, -2.001], [4.002, 5.714, -2.001], [-6.003, 7.021, -2.001], [-4.002, 4.406, 0.0], [2.001, 8.57, 0.0], [0.0, 10.119, 0.0], [-2.001, 8.57, 0.0], [0.0, 4.406, 0.0], [-2.001, 2.857, 0.0], [4.002, 4.406, 0.0], [2.001, 2.857, 0.0], [-4.002, 5.714, 2.001], [2.001, 7.021, 2.001], [8.004, 5.714, 2.001], [-2.001, 7.021, 2.001], [0.0, 5.714, 2.001], [6.003, 7.021, 2.001], [4.002, 5.714, 2.001], [-6.003, 7.021, 2.001], [-4.002, 4.406, 4.002], [2.001, 8.57, 4.002], [0.0, 10.119, 4.002], [-2.001, 8.57, 4.002], [0.0, 4.406, 4.002], [-2.001, 2.857, 4.002], [4.002, 4.406, 4.002], [2.001, 2.857, 4.002], [-4.002, 5.714, 6.003], [2.001, 7.021, 6.003], [8.004, 5.714, 6.003], [-2.001, 7.021, 6.003], [0.0, 5.714, 6.003], [6.003, 7.021, 6.003], [4.002, 5.714, 6.003], [-6.003, 7.021, 6.003], [-3.892, 4.196, 7.78], [-0.045, 10.078, 7.963], [4.04, 4.538, 8.036], [1.967, 3.029, 7.981], [1.995, 8.566, 8.04], [-2.068, 8.55, 8.045], [-0.108, 4.456, 8.167], [-1.934, 2.567, 8.231], [-3.954, 5.549, 9.627], [0.001, 11.61, 9.698], [-5.9, 6.888, 9.682], [4.55, 6.221, 9.722], [-2.2, 7.096, 10.079], [1.905, 7.041, 10.183], [-0.184, 5.577, 10.687], [-4.053, 4.053, 11.755], [6.806, 6.593, 11.907], [4.673, 4.505, 11.967], [0.875, 7.826, 12.01], [-5.244, 7.261, 12.051], [0.506, 3.314, 12.322], [3.445, 6.725, 12.319], [-1.967, 8.127, 12.583], [-1.846, 5.444, 12.737], [-1.974, 3.028, 13.848], [2.773, 3.962, 13.872], [0.293, 6.138, 14.135], [2.292, 8.986, 14.204], [-3.768, 6.136, 14.33], [5.781, 5.246, 14.366], [0.8, 0.901, 14.379], [-0.316, 8.796, 14.756], [2.96, 6.386, 15.01], [-3.359, 8.569, 15.041], [0.386, 3.444, 15.118], [-3.595, 3.924, 15.472], [-5.4, 7.876, 16.69], [-1.598, 4.747, 16.745], [-0.322, 10.532, 16.815], [1.481, 4.962, 16.959], [4.439, 4.684, 16.97], [-5.249, 4.945, 16.997], [1.216, 7.844, 16.918], [-1.853, 7.73, 16.876], [4.35, 7.671, 17.007], [-0.485, 2.001, 17.196], [2.796, 6.204, 19.469], [-0.332, 6.138, 19.348], [5.921, 6.081, 19.389], [-6.782, 6.146, 19.402], [-3.566, 6.154, 19.269], [2.767, 9.174, 19.641], [-0.371, 9.116, 19.54], [-2.079, 3.464, 19.576], [1.244, 3.448, 19.642], [-3.634, 9.052, 19.695], [4.364, 7.576, 21.918], [1.394, 7.344, 22.374], [-0.427, 1.814, 21.669], [-5.266, 7.268, 21.976], [-1.864, 7.486, 21.821], [-3.667, 4.827, 22.253], [1.183, 10.317, 22.116], [-0.57, 4.92, 22.227], [2.874, 4.755, 22.055], [6.06, 4.856, 22.179]]}, "structure_relaxed_in_r2scan": {"lattice_angstrom": [[8.004, 5.714, 0.0], [-8.004, 5.714, 0.0], [2.351, 1.844, 40.991]], "species": ["Zr", "Zr", "Zr", "Zr", "Zr", "Zr", "Zr", "Zr", "Zr", "Zr", "In", "P", "P", "P", "Zr", "P", "P", "Zr", "Zr", "P", "Zr", "Zr", "Zr", "Zr", "Zr", "Zr", "P", "P", "P", "In", "In", "In", "P", "Ga", "Ga", "Ga", "Ga", "In", "In", "In", "In", "P", "P", "P", "P", "Ga", "P", "Ga", "P", "Ga", "P", "Ga", "P", "P", "In", "P", "In", "P", "In", "P", "In", "Ga", "P", "Ga", "P", "Ga", "P", "Ga", "P", "P", "In", "P", "In", "P", "In", "P", "In", "Ga", "P", "Ga", "P", "Ga", "P", "Ga", "P", "P", "In", "P", "In", "P", "In", "P", "In", "Ga", "P", "Ga", "P", "Ga", "P", "Ga", "P", "P", "P", "P", "In", "In", "In", "P", "In", "Ga", "Ga", "P", "Ga", "P", "P", "Zr", "In", "In", "P", "P", "In", "Ga", "Zr", "Zr", "P", "Zr", "Zr", "Zr", "Zr", "Zr", "Zr", "Zr", "P", "P", "P", "P", "P", "Zr", "Zr", "Zr", "Zr", "Zr", "Zr", "Zr", "Zr", "Zr", "Zr", "Zr", "Zr", "Zr", "Zr", "Zr", "Zr", "Zr", "Zr", "Zr", "Zr", "Zr", "Zr", "Zr", "Zr", "Zr", "Zr", "Zr", "Zr", "Zr", "Zr"], "cartesian_positions_angstrom": [[-1.293, 1.254, -17.059], [-5.962, 6.854, -17.062], [3.575, 6.803, -16.697], [-2.747, 6.718, -16.518], [5.3, 4.133, -16.601], [1.695, 4.193, -16.313], [-5.022, 4.184, -15.992], [0.392, 7.095, -15.886], [0.015, 10.362, -15.647], [-1.792, 3.962, -15.656], [0.474, 1.845, -14.772], [3.795, 4.936, -14.784], [-1.6, 8.379, -14.593], [2.554, 7.901, -14.467], [-4.398, 8.049, -14.421], [-3.679, 5.506, -14.26], [0.138, 4.931, -14.291], [5.488, 6.862, -14.103], [0.63, 8.98, -13.082], [-0.337, 11.412, -13.014], [-1.616, 6.257, -12.992], [2.199, 5.76, -12.997], [-3.892, 3.47, -12.658], [5.426, 4.232, -12.563], [-5.775, 6.158, -12.346], [0.13, 3.14, -12.201], [2.862, 3.212, -12.1], [4.354, 6.616, -11.691], [-1.9, 4.296, -11.15], [2.104, 7.846, -10.657], [-0.827, 8.138, -10.623], [-3.572, 7.635, -10.559], [0.98, 1.483, -10.238], [0.182, 5.406, -10.295], [-4.138, 5.009, -10.226], [-0.546, 11.185, -9.81], [5.086, 6.122, -9.515], [-2.047, 2.702, -8.169], [1.867, 2.819, -8.12], [-2.088, 8.562, -7.981], [2.05, 8.523, -7.988], [3.956, 4.503, -8.078], [-0.089, 4.439, -8.05], [-3.977, 4.385, -7.954], [0.007, 10.013, -7.844], [-4.002, 5.714, -6.003], [2.001, 7.021, -6.003], [8.004, 5.714, -6.003], [-2.001, 7.021, -6.003], [0.0, 5.714, -6.003], [6.003, 7.021, -6.003], [4.002, 5.714, -6.003], [-6.003, 7.021, -6.003], [-4.002, 4.406, -4.002], [2.001, 8.57, -4.002], [0.0, 10.119, -4.002], [-2.001, 8.57, -4.002], [0.0, 4.406, -4.002], [-2.001, 2.857, -4.002], [4.002, 4.406, -4.002], [2.001, 2.857, -4.002], [-4.002, 5.714, -2.001], [2.001, 7.021, -2.001], [8.004, 5.714, -2.001], [-2.001, 7.021, -2.001], [0.0, 5.714, -2.001], [6.003, 7.021, -2.001], [4.002, 5.714, -2.001], [-6.003, 7.021, -2.001], [-4.002, 4.406, 0.0], [2.001, 8.57, 0.0], [0.0, 10.119, 0.0], [-2.001, 8.57, 0.0], [0.0, 4.406, 0.0], [-2.001, 2.857, 0.0], [4.002, 4.406, 0.0], [2.001, 2.857, 0.0], [-4.002, 5.714, 2.001], [2.001, 7.021, 2.001], [8.004, 5.714, 2.001], [-2.001, 7.021, 2.001], [0.0, 5.714, 2.001], [6.003, 7.021, 2.001], [4.002, 5.714, 2.001], [-6.003, 7.021, 2.001], [-4.002, 4.406, 4.002], [2.001, 8.57, 4.002], [0.0, 10.119, 4.002], [-2.001, 8.57, 4.002], [0.0, 4.406, 4.002], [-2.001, 2.857, 4.002], [4.002, 4.406, 4.002], [2.001, 2.857, 4.002], [-4.002, 5.714, 6.003], [2.001, 7.021, 6.003], [8.004, 5.714, 6.003], [-2.001, 7.021, 6.003], [0.0, 5.714, 6.003], [6.003, 7.021, 6.003], [4.002, 5.714, 6.003], [-6.003, 7.021, 6.003], [-3.863, 4.191, 7.785], [-0.028, 10.088, 7.966], [4.079, 4.578, 8.07], [2.019, 3.05, 7.977], [2.007, 8.587, 8.013], [-2.05, 8.556, 8.041], [-0.068, 4.475, 8.161], [-1.869, 2.58, 8.216], [-4.001, 5.535, 9.642], [-0.078, 11.689, 9.67], [-5.927, 6.916, 9.695], [4.65, 6.313, 9.73], [-2.222, 7.069, 10.093], [1.875, 7.093, 10.181], [-0.169, 5.579, 10.667], [-4.173, 4.052, 11.794], [6.722, 6.446, 11.937], [4.658, 4.451, 12.077], [0.846, 7.828, 12.045], [-5.163, 7.355, 12.021], [0.489, 3.288, 12.253], [3.37, 6.689, 12.281], [-1.982, 8.068, 12.63], [-1.884, 5.376, 12.701], [-1.963, 3.005, 13.789], [2.732, 3.922, 13.923], [0.23, 6.051, 14.111], [2.236, 8.915, 14.227], [-3.796, 6.114, 14.352], [5.868, 5.145, 14.423], [0.824, 0.795, 14.31], [-0.363, 8.719, 14.782], [2.873, 6.332, 15.031], [-3.38, 8.526, 15.055], [0.344, 3.391, 15.067], [-3.605, 3.85, 15.405], [-5.461, 7.796, 16.646], [-1.603, 4.684, 16.735], [-0.206, 10.476, 16.842], [1.45, 4.869, 16.955], [4.421, 4.668, 16.946], [-5.126, 4.928, 17.076], [1.155, 7.738, 16.927], [-1.944, 7.668, 16.935], [4.26, 7.642, 17.023], [-0.613, 1.888, 17.056], [2.736, 6.112, 19.421], [-0.373, 6.097, 19.36], [5.867, 6.018, 19.342], [-6.85, 6.135, 19.361], [-3.636, 6.081, 19.446], [2.656, 9.12, 19.643], [-0.482, 9.07, 19.564], [-2.137, 3.398, 19.52], [1.104, 3.413, 19.677], [-3.777, 9.009, 19.69], [4.298, 7.473, 21.84], [1.323, 7.335, 22.327], [-0.522, 1.715, 21.648], [-5.363, 7.188, 21.995], [-1.928, 7.422, 21.836], [-3.793, 4.732, 22.37], [1.084, 10.275, 22.067], [-0.683, 4.844, 22.246], [2.719, 4.691, 22.057], [5.971, 4.752, 22.129]]}}, {"contact_face": "(0001)", "contact_strains_percent": [1.7, -1.3], "area_angstrom2": 91.5, "formula": "Ga27In25P57Zr69", "electron_barrier_eV": 0.63, "hole_barrier_eV": 1.11, "interface_energy_J_per_m2": -2.03, "rough_electron_barriers_at_the_semiconductors_upper_and_lower_faces_from_the_field_in_its_middle_eV": [0.47, 0.78], "depth_of_the_deepest_atom_whose_bonding_differs_from_the_bulks_angstrom": 4.0, "k_mesh": [6, 2, 1], "largest_force_eV_per_angstrom": 0.073, "relaxation_settled": true, "thickest_mixed_layer_angstrom": 6.2, "contact_atoms": 69, "contact_atoms_over_3.6_angstrom_from_the_semiconductors": 27, "structure_from_the_learned_potential": {"lattice_angstrom": [[0.0, 5.714, 0.0], [-16.008, 0.0, 0.0], [4.078, -0.853, 43.542]], "species": ["P", "Zr", "Zr", "Zr", "Zr", "Zr", "Zr", "Zr", "Zr", "Zr", "Zr", "P", "P", "Ga", "P", "P", "P", "Zr", "Zr", "Zr", "Zr", "Zr", "Zr", "In", "Ga", "Zr", "Zr", "Zr", "Zr", "P", "Ga", "In", "P", "In", "In", "P", "P", "P", "P", "Ga", "Ga", "P", "Ga", "Ga", "In", "In", "In", "In", "P", "P", "P", "P", "Ga", "P", "Ga", "P", "Ga", "P", "Ga", "P", "P", "In", "P", "In", "P", "In", "P", "In", "Ga", "P", "Ga", "P", "Ga", "P", "Ga", "P", "P", "In", "P", "In", "P", "In", "P", "In", "Ga", "P", "Ga", "P", "Ga", "P", "Ga", "P", "P", "In", "P", "In", "P", "In", "P", "In", "Ga", "P", "Ga", "P", "Ga", "P", "Ga", "P", "P", "P", "P", "In", "P", "In", "In", "In", "Zr", "Ga", "Ga", "Ga", "Zr", "P", "Ga", "P", "P", "Zr", "Zr", "Zr", "Zr", "Zr", "Zr", "Zr", "In", "P", "P", "P", "P", "P", "Zr", "Zr", "Zr", "Zr", "Zr", "Zr", "Zr", "Zr", "Zr", "Zr", "Zr", "Zr", "Zr", "Zr", "Zr", "Zr", "Zr", "Zr", "Zr", "Zr", "Zr", "Zr", "Zr", "Zr", "Zr", "Zr", "Zr", "Zr", "Zr", "Zr", "Zr", "Zr", "Zr", "Zr", "Zr", "Zr", "Zr", "Zr", "Zr", "Zr"], "cartesian_positions_angstrom": [[-3.386, 5.102, -18.571], [-13.183, 3.505, -17.876], [-5.809, 5.846, -17.965], [-11.94, 0.64, -17.858], [-10.094, 3.281, -17.837], [-7.174, 3.061, -17.842], [-14.83, 0.784, -17.787], [-4.241, 2.828, -17.805], [-0.83, 3.836, -17.815], [-1.601, 1.042, -17.833], [-8.935, 0.38, -17.773], [-2.607, 2.552, -15.914], [-11.013, 4.852, -15.829], [-5.667, 4.342, -15.709], [-13.62, 2.084, -15.641], [-8.444, 1.972, -15.669], [-0.308, 5.349, -15.679], [-2.978, 5.273, -15.617], [-13.714, 4.977, -15.193], [-11.033, 2.076, -15.082], [-5.909, 1.477, -15.089], [-8.409, 4.649, -15.071], [-0.199, 2.301, -15.016], [-3.001, 1.622, -13.391], [-6.177, 4.741, -13.208], [-11.089, 4.877, -13.187], [-8.181, 1.962, -13.051], [-0.34, 5.452, -13.062], [-13.812, 2.209, -12.857], [-13.773, 5.148, -12.707], [-5.472, 2.324, -12.358], [-3.41, 4.483, -12.363], [-8.576, 4.642, -12.313], [-10.95, 1.999, -12.153], [-0.701, 2.798, -11.822], [-12.578, 4.016, -11.266], [-5.97, 1.338, -10.216], [-14.109, 1.299, -10.188], [-1.885, 1.309, -10.023], [-8.04, 5.701, -10.132], [-3.932, 5.706, -10.047], [-10.114, 1.217, -9.902], [-16.015, 5.529, -9.985], [-12.213, 5.702, -9.618], [-5.973, 2.829, -8.096], [-14.075, 2.751, -8.089], [-1.988, 2.859, -8.006], [-9.975, 2.898, -8.002], [-7.957, 4.425, -8.092], [-3.994, 4.434, -8.03], [0.011, 4.37, -7.948], [-12.058, 4.289, -7.807], [-12.006, 0.0, -6.003], [-14.007, 1.308, -6.003], [-8.004, 0.0, -6.003], [-10.005, 1.308, -6.003], [-4.002, 0.0, -6.003], [-6.003, 1.308, -6.003], [0.0, 0.0, -6.003], [-2.001, 1.308, -6.003], [-12.006, 4.406, -4.002], [-14.007, 2.857, -4.002], [-8.004, 4.406, -4.002], [-10.005, 2.857, -4.002], [-4.002, 4.406, -4.002], [-6.003, 2.857, -4.002], [0.0, 4.406, -4.002], [-2.001, 2.857, -4.002], [-12.006, 0.0, -2.001], [-14.007, 1.308, -2.001], [-8.004, 0.0, -2.001], [-10.005, 1.308, -2.001], [-4.002, 0.0, -2.001], [-6.003, 1.308, -2.001], [0.0, 0.0, -2.001], [-2.001, 1.308, -2.001], [-12.006, 4.406, 0.0], [-14.007, 2.857, 0.0], [-8.004, 4.406, 0.0], [-10.005, 2.857, 0.0], [-4.002, 4.406, 0.0], [-6.003, 2.857, 0.0], [0.0, 4.406, 0.0], [-2.001, 2.857, 0.0], [-12.006, 0.0, 2.001], [-14.007, 1.308, 2.001], [-8.004, 0.0, 2.001], [-10.005, 1.308, 2.001], [-4.002, 0.0, 2.001], [-6.003, 1.308, 2.001], [0.0, 0.0, 2.001], [-2.001, 1.308, 2.001], [-12.006, 4.406, 4.002], [-14.007, 2.857, 4.002], [-8.004, 4.406, 4.002], [-10.005, 2.857, 4.002], [-4.002, 4.406, 4.002], [-6.003, 2.857, 4.002], [0.0, 4.406, 4.002], [-2.001, 2.857, 4.002], [-12.006, 0.0, 6.003], [-14.007, 1.308, 6.003], [-8.004, 0.0, 6.003], [-10.005, 1.308, 6.003], [-4.002, 0.0, 6.003], [-6.003, 1.308, 6.003], [0.0, 0.0, 6.003], [-2.001, 1.308, 6.003], [-4.147, 4.385, 7.851], [-15.935, 4.489, 8.073], [-7.902, 4.64, 8.068], [-9.982, 2.611, 8.099], [-11.981, 4.229, 7.991], [-2.039, 3.005, 8.111], [-14.146, 2.698, 8.08], [-6.0, 2.642, 8.19], [-10.039, 5.423, 9.419], [-7.14, 0.468, 9.796], [-4.598, 5.438, 9.932], [-14.957, 5.056, 10.232], [-8.109, 3.236, 10.334], [-14.63, 1.724, 10.45], [-12.416, 4.144, 10.5], [-3.32, 3.284, 10.549], [-10.274, 1.796, 10.742], [-5.466, 2.12, 11.439], [-12.401, 0.821, 11.84], [-8.362, 0.366, 12.286], [-3.484, 5.027, 12.456], [-16.169, 0.537, 12.419], [-14.377, 3.473, 12.456], [-10.547, 3.486, 12.561], [-2.743, 2.087, 12.798], [-7.772, 3.359, 12.959], [-0.907, 3.904, 13.266], [-5.773, 0.44, 13.26], [-10.544, 5.867, 13.622], [-14.028, 5.773, 13.646], [-5.858, 4.331, 14.963], [-7.408, 1.622, 15.083], [-12.255, 4.666, 15.18], [-9.011, 4.54, 15.272], [-2.608, 4.483, 15.309], [-0.951, 1.834, 15.229], [-4.281, 1.556, 15.257], [-13.821, 1.917, 15.351], [-15.475, 4.658, 15.44], [-10.658, 1.878, 15.459], [-1.083, 3.521, 17.902], [-15.451, 0.797, 17.878], [-4.29, 3.527, 17.786], [-2.606, 0.684, 17.813], [-7.422, 3.484, 17.743], [-5.86, 0.583, 17.717], [-10.643, 3.648, 17.933], [-9.021, 0.725, 17.86], [-13.779, 3.608, 17.929], [-12.26, 0.722, 17.857], [-1.048, 1.639, 20.448], [-15.47, 4.53, 20.413], [-4.236, 1.72, 20.385], [-2.69, 4.546, 20.411], [-7.397, 1.761, 20.38], [-5.854, 4.596, 20.371], [-10.646, 1.816, 20.457], [-9.021, 4.614, 20.46], [-13.858, 1.659, 20.435], [-12.199, 4.629, 20.495], [-1.066, 3.444, 22.99], [-15.445, 0.517, 23.047], [-4.267, 3.571, 23.048], [-2.652, 0.662, 22.992], [-7.431, 3.642, 23.06], [-5.841, 0.723, 23.024], [-10.67, 3.679, 23.189], [-9.024, 0.844, 22.996], [-13.877, 3.472, 22.92], [-12.143, 0.841, 23.024]]}, "structure_relaxed_in_r2scan": {"lattice_angstrom": [[0.0, 5.714, 0.0], [-16.008, 0.0, 0.0], [4.559, -0.957, 43.575]], "species": ["P", "Zr", "Zr", "Zr", "Zr", "Zr", "Zr", "Zr", "Zr", "Zr", "Zr", "P", "P", "Ga", "P", "P", "P", "Zr", "Zr", "Zr", "Zr", "Zr", "Zr", "In", "Ga", "Zr", "Zr", "Zr", "Zr", "P", "Ga", "In", "P", "In", "In", "P", "P", "P", "P", "Ga", "Ga", "P", "Ga", "Ga", "In", "In", "In", "In", "P", "P", "P", "P", "Ga", "P", "Ga", "P", "Ga", "P", "Ga", "P", "P", "In", "P", "In", "P", "In", "P", "In", "Ga", "P", "Ga", "P", "Ga", "P", "Ga", "P", "P", "In", "P", "In", "P", "In", "P", "In", "Ga", "P", "Ga", "P", "Ga", "P", "Ga", "P", "P", "In", "P", "In", "P", "In", "P", "In", "Ga", "P", "Ga", "P", "Ga", "P", "Ga", "P", "P", "P", "P", "In", "P", "In", "In", "In", "Zr", "Ga", "Ga", "Ga", "Zr", "P", "Ga", "P", "P", "Zr", "Zr", "Zr", "Zr", "Zr", "Zr", "Zr", "In", "P", "P", "P", "P", "P", "Zr", "Zr", "Zr", "Zr", "Zr", "Zr", "Zr", "Zr", "Zr", "Zr", "Zr", "Zr", "Zr", "Zr", "Zr", "Zr", "Zr", "Zr", "Zr", "Zr", "Zr", "Zr", "Zr", "Zr", "Zr", "Zr", "Zr", "Zr", "Zr", "Zr", "Zr", "Zr", "Zr", "Zr", "Zr", "Zr", "Zr", "Zr", "Zr", "Zr"], "cartesian_positions_angstrom": [[-4.005, 5.609, -19.099], [-13.37, 3.51, -17.953], [-6.078, 6.351, -17.883], [-12.131, 0.708, -17.955], [-10.203, 3.4, -17.921], [-7.182, 3.472, -17.962], [-15.116, 0.901, -17.778], [-4.085, 3.458, -17.808], [-0.91, 3.505, -17.68], [-2.092, 0.626, -17.621], [-9.156, 0.571, -17.888], [-2.849, 2.302, -15.774], [-10.979, 5.0, -15.889], [-5.615, 4.765, -15.815], [-13.652, 2.06, -15.693], [-8.255, 2.116, -15.857], [-0.326, 5.189, -15.646], [-2.888, 4.87, -15.063], [-13.691, 5.015, -15.246], [-10.949, 2.066, -15.198], [-5.604, 1.978, -15.1], [-8.334, 4.864, -15.196], [-0.285, 2.179, -14.949], [-2.994, 1.502, -13.178], [-6.033, 4.599, -13.348], [-11.005, 5.083, -13.242], [-8.153, 2.11, -13.208], [-0.314, 5.438, -12.966], [-13.74, 2.168, -12.925], [-13.691, 5.167, -12.781], [-5.435, 2.264, -12.272], [-3.465, 4.297, -12.122], [-8.364, 4.771, -12.422], [-10.885, 2.204, -12.235], [-0.569, 2.814, -11.746], [-12.501, 4.024, -11.328], [-5.935, 1.298, -10.164], [-14.094, 1.277, -10.224], [-1.816, 1.273, -10.035], [-8.004, 5.708, -10.168], [-3.9, 5.668, -9.948], [-10.075, 1.245, -10.016], [-15.97, 5.474, -9.95], [-12.135, 5.724, -9.684], [-5.987, 2.835, -8.087], [-14.027, 2.729, -8.108], [-1.96, 2.837, -8.014], [-9.962, 2.863, -8.034], [-7.973, 4.434, -8.094], [-3.973, 4.391, -7.957], [0.048, 4.334, -7.92], [-12.029, 4.304, -7.846], [-12.006, 0.0, -6.003], [-14.007, 1.308, -6.003], [-8.004, 0.0, -6.003], [-10.005, 1.308, -6.003], [-4.002, 0.0, -6.003], [-6.003, 1.308, -6.003], [0.0, 0.0, -6.003], [-2.001, 1.308, -6.003], [-12.006, 4.406, -4.002], [-14.007, 2.857, -4.002], [-8.004, 4.406, -4.002], [-10.005, 2.857, -4.002], [-4.002, 4.406, -4.002], [-6.003, 2.857, -4.002], [0.0, 4.406, -4.002], [-2.001, 2.857, -4.002], [-12.006, 0.0, -2.001], [-14.007, 1.308, -2.001], [-8.004, 0.0, -2.001], [-10.005, 1.308, -2.001], [-4.002, 0.0, -2.001], [-6.003, 1.308, -2.001], [0.0, 0.0, -2.001], [-2.001, 1.308, -2.001], [-12.006, 4.406, 0.0], [-14.007, 2.857, 0.0], [-8.004, 4.406, 0.0], [-10.005, 2.857, 0.0], [-4.002, 4.406, 0.0], [-6.003, 2.857, 0.0], [0.0, 4.406, 0.0], [-2.001, 2.857, 0.0], [-12.006, 0.0, 2.001], [-14.007, 1.308, 2.001], [-8.004, 0.0, 2.001], [-10.005, 1.308, 2.001], [-4.002, 0.0, 2.001], [-6.003, 1.308, 2.001], [0.0, 0.0, 2.001], [-2.001, 1.308, 2.001], [-12.006, 4.406, 4.002], [-14.007, 2.857, 4.002], [-8.004, 4.406, 4.002], [-10.005, 2.857, 4.002], [-4.002, 4.406, 4.002], [-6.003, 2.857, 4.002], [0.0, 4.406, 4.002], [-2.001, 2.857, 4.002], [-12.006, 0.0, 6.003], [-14.007, 1.308, 6.003], [-8.004, 0.0, 6.003], [-10.005, 1.308, 6.003], [-4.002, 0.0, 6.003], [-6.003, 1.308, 6.003], [0.0, 0.0, 6.003], [-2.001, 1.308, 6.003], [-4.144, 4.406, 7.849], [-15.933, 4.448, 8.043], [-7.857, 4.622, 8.055], [-9.916, 2.651, 8.076], [-11.957, 4.26, 8.036], [-2.054, 3.006, 8.097], [-14.093, 2.696, 8.091], [-6.008, 2.655, 8.206], [-9.962, 5.474, 9.48], [-7.091, 0.426, 9.752], [-4.495, 5.572, 9.892], [-15.002, 5.083, 10.186], [-8.145, 3.194, 10.344], [-14.518, 1.735, 10.455], [-12.423, 4.278, 10.528], [-3.326, 3.229, 10.546], [-10.311, 1.853, 10.753], [-5.534, 2.2, 11.501], [-12.294, 0.902, 12.059], [-8.296, 0.327, 12.244], [-3.394, 5.049, 12.402], [-16.104, 0.59, 12.42], [-14.4, 3.506, 12.429], [-10.553, 3.582, 12.585], [-2.734, 2.119, 12.817], [-7.803, 3.308, 12.958], [-0.881, 3.94, 13.296], [-5.683, 0.385, 13.217], [-10.387, 5.887, 13.732], [-14.016, 5.704, 13.699], [-5.875, 4.259, 14.928], [-7.393, 1.526, 14.991], [-12.195, 4.708, 15.239], [-8.953, 4.469, 15.337], [-2.614, 4.393, 15.295], [-0.93, 1.838, 15.228], [-4.292, 1.504, 15.284], [-13.789, 1.964, 15.295], [-15.477, 4.68, 15.518], [-10.645, 1.928, 15.546], [-1.168, 3.54, 17.911], [-15.447, 0.965, 17.856], [-4.317, 3.558, 17.753], [-2.585, 0.676, 17.736], [-7.365, 3.332, 17.678], [-5.966, 0.457, 17.655], [-10.636, 3.71, 17.943], [-9.018, 0.731, 17.884], [-13.69, 3.644, 17.92], [-12.329, 0.75, 17.852], [-1.145, 1.58, 20.412], [-15.459, 4.586, 20.353], [-4.291, 1.661, 20.36], [-2.803, 4.567, 20.427], [-7.407, 1.745, 20.405], [-5.955, 4.545, 20.401], [-10.789, 1.859, 20.567], [-9.044, 4.441, 20.539], [-13.906, 1.657, 20.462], [-12.116, 4.68, 20.586], [-1.152, 3.594, 22.856], [-15.51, 0.914, 22.929], [-4.281, 3.595, 23.047], [-2.814, 0.801, 23.019], [-7.416, 3.596, 23.085], [-5.901, 0.736, 23.015], [-10.627, 3.668, 23.336], [-9.076, 0.781, 22.899], [-13.721, 3.593, 22.953], [-12.201, 0.862, 23.189]]}}, {"contact_face": "(10-11)", "contact_strains_percent": [1.1, -1.1], "area_angstrom2": 114.3, "formula": "Ga38In35P75Zr69", "electron_barrier_eV": 0.84, "hole_barrier_eV": 0.89, "interface_energy_J_per_m2": -1.79, "rough_electron_barriers_at_the_semiconductors_upper_and_lower_faces_from_the_field_in_its_middle_eV": [0.91, 0.78], "k_mesh": [4, 2, 1], "largest_force_eV_per_angstrom": 0.067, "relaxation_settled": true, "thickest_mixed_layer_angstrom": 4.0, "contact_atoms": 69, "contact_atoms_over_3.6_angstrom_from_the_semiconductors": 19, "structure_from_the_learned_potential": {"lattice_angstrom": [[-8.004, 5.714, 0.0], [-4.002, -11.427, 0.0], [-3.746, -2.642, 42.188]], "species": ["Zr", "Zr", "Zr", "Zr", "Zr", "Zr", "Zr", "Zr", "Zr", "Zr", "Zr", "Zr", "P", "P", "Ga", "P", "P", "P", "Ga", "P", "P", "Zr", "Ga", "Zr", "Zr", "Zr", "Zr", "Zr", "Zr", "P", "Zr", "Zr", "Zr", "In", "In", "P", "Ga", "In", "In", "P", "P", "In", "P", "P", "P", "Ga", "P", "P", "Ga", "Ga", "Ga", "Ga", "In", "In", "In", "In", "In", "P", "P", "P", "P", "P", "Ga", "P", "Ga", "P", "Ga", "P", "Ga", "P", "Ga", "P", "P", "In", "P", "In", "P", "In", "P", "In", "P", "In", "Ga", "P", "Ga", "P", "Ga", "P", "Ga", "P", "Ga", "P", "P", "In", "P", "In", "P", "In", "P", "In", "P", "In", "Ga", "P", "Ga", "P", "Ga", "P", "Ga", "P", "Ga", "P", "P", "In", "P", "In", "P", "In", "P", "In", "P", "In", "Ga", "P", "Ga", "P", "Ga", "P", "Ga", "P", "Ga", "P", "P", "P", "P", "P", "P", "In", "In", "In", "In", "In", "Ga", "Ga", "P", "Ga", "Ga", "Ga", "P", "P", "P", "P", "P", "P", "P", "P", "In", "In", "Ga", "Zr", "In", "Ga", "Zr", "In", "Ga", "In", "Zr", "Zr", "Zr", "Zr", "Zr", "Zr", "Zr", "P", "Zr", "P", "P", "P", "Zr", "Ga", "P", "Zr", "Zr", "Zr", "Zr", "Zr", "Zr", "Zr", "Zr", "Zr", "Zr", "Zr", "Zr", "Zr", "Zr", "Zr", "Zr", "Zr", "Zr", "Zr", "Zr", "Zr", "Zr", "Zr", "Zr", "Zr", "Zr", "Zr", "Zr", "Zr", "Zr", "Zr", "Zr", "Zr", "Zr", "Zr", "Zr"], "cartesian_positions_angstrom": [[-8.178, -7.993, -17.732], [-5.866, -1.694, -17.852], [-3.062, -3.6, -17.915], [-8.627, 0.015, -17.837], [-10.733, -6.039, -17.516], [-5.459, -9.54, -17.376], [-3.375, -6.778, -17.108], [-5.852, -4.643, -17.282], [-8.636, -2.986, -16.954], [-6.977, 2.284, -17.045], [-4.126, 0.456, -16.813], [-1.61, -1.185, -16.928], [-11.088, -3.673, -16.471], [-5.865, -7.126, -16.344], [-8.319, -5.685, -16.119], [-3.736, -4.673, -15.646], [-6.469, -2.838, -15.484], [-9.493, -1.152, -15.288], [-9.346, 2.035, -15.381], [-7.661, 4.061, -15.294], [-5.403, 1.739, -15.047], [-7.044, -0.306, -15.016], [-2.046, 0.851, -14.804], [-4.106, -2.312, -14.813], [-7.517, -8.05, -14.556], [-3.967, -7.939, -14.406], [-10.855, -5.218, -14.256], [-5.759, -5.266, -14.191], [-8.331, -2.997, -13.766], [-8.277, -5.639, -13.665], [-1.499, -1.398, -13.347], [-7.05, 2.363, -13.176], [-4.442, 0.648, -12.917], [-5.737, -9.196, -12.394], [-1.898, -4.402, -12.558], [-3.853, -6.107, -12.394], [-7.511, -0.587, -12.319], [-5.894, -2.998, -12.065], [-10.75, -3.048, -11.947], [-7.4, 4.714, -11.965], [-3.693, -1.685, -11.997], [-8.756, -7.536, -11.727], [-6.019, 1.272, -10.514], [-1.967, 1.201, -10.057], [-6.063, -4.439, -9.974], [-3.984, -0.104, -10.026], [-1.981, -4.415, -9.943], [-10.017, -4.294, -9.876], [-4.01, -5.654, -9.985], [-8.06, -0.076, -9.959], [-7.908, 5.679, -9.86], [-8.07, -5.742, -9.912], [-5.95, 2.722, -8.173], [-6.013, -8.585, -8.047], [-6.027, -2.886, -8.001], [-1.998, -2.829, -8.011], [-10.004, -2.752, -7.907], [-4.037, -1.309, -8.014], [-4.04, -7.012, -8.024], [-7.944, 4.327, -7.957], [-8.024, -7.044, -7.948], [-7.962, -1.288, -7.956], [-8.004, -5.714, -6.003], [-6.003, 1.308, -6.003], [-8.004, 0.0, -6.003], [-10.005, -4.406, -6.003], [-4.002, -5.714, -6.003], [-2.001, 1.308, -6.003], [-4.002, 0.0, -6.003], [-6.003, -4.406, -6.003], [0.0, 0.0, -6.003], [-2.001, -4.406, -6.003], [-8.004, -7.021, -4.002], [-6.003, 2.857, -4.002], [-8.004, -1.308, -4.002], [-10.005, -2.857, -4.002], [-4.002, -7.021, -4.002], [-6.003, -8.57, -4.002], [-4.002, -1.308, -4.002], [-6.003, -2.857, -4.002], [-8.004, 4.406, -4.002], [-2.001, -2.857, -4.002], [-8.004, -5.714, -2.001], [-6.003, 1.308, -2.001], [-8.004, 0.0, -2.001], [-10.005, -4.406, -2.001], [-4.002, -5.714, -2.001], [-2.001, 1.308, -2.001], [-4.002, 0.0, -2.001], [-6.003, -4.406, -2.001], [0.0, 0.0, -2.001], [-2.001, -4.406, -2.001], [-8.004, -7.021, 0.0], [-6.003, 2.857, 0.0], [-8.004, -1.308, 0.0], [-10.005, -2.857, 0.0], [-4.002, -7.021, 0.0], [-6.003, -8.57, 0.0], [-4.002, -1.308, 0.0], [-6.003, -2.857, 0.0], [-8.004, 4.406, 0.0], [-2.001, -2.857, 0.0], [-8.004, -5.714, 2.001], [-6.003, 1.308, 2.001], [-8.004, 0.0, 2.001], [-10.005, -4.406, 2.001], [-4.002, -5.714, 2.001], [-2.001, 1.308, 2.001], [-4.002, 0.0, 2.001], [-6.003, -4.406, 2.001], [0.0, 0.0, 2.001], [-2.001, -4.406, 2.001], [-8.004, -7.021, 4.002], [-6.003, 2.857, 4.002], [-8.004, -1.308, 4.002], [-10.005, -2.857, 4.002], [-4.002, -7.021, 4.002], [-6.003, -8.57, 4.002], [-4.002, -1.308, 4.002], [-6.003, -2.857, 4.002], [-8.004, 4.406, 4.002], [-2.001, -2.857, 4.002], [-8.004, -5.714, 6.003], [-6.003, 1.308, 6.003], [-8.004, 0.0, 6.003], [-10.005, -4.406, 6.003], [-4.002, -5.714, 6.003], [-2.001, 1.308, 6.003], [-4.002, 0.0, 6.003], [-6.003, -4.406, 6.003], [0.0, 0.0, 6.003], [-2.001, -4.406, 6.003], [-8.019, -1.314, 7.965], [-8.004, -7.092, 7.945], [-8.006, 4.412, 7.986], [-4.006, -1.328, 7.991], [-4.013, -7.019, 7.997], [-6.046, 2.835, 8.009], [-10.007, -2.857, 8.031], [-5.962, -8.624, 8.056], [-6.018, -2.861, 8.037], [-2.016, -2.863, 8.017], [-7.864, -5.76, 9.818], [-8.06, -0.04, 9.956], [-5.994, 1.2, 9.907], [-7.957, 5.687, 9.987], [-4.009, -0.165, 10.059], [-4.1, -5.714, 9.984], [-2.01, 1.217, 10.05], [-9.957, -4.352, 10.12], [-6.031, -4.288, 10.143], [-2.067, -4.406, 10.036], [-8.286, -1.414, 11.914], [-7.788, 4.11, 11.818], [-7.737, -6.865, 11.982], [-4.172, -7.093, 11.906], [-2.116, -2.996, 12.17], [-5.8, 2.452, 12.053], [-10.382, -2.908, 12.086], [-7.806, -4.231, 12.219], [-6.066, -9.136, 12.351], [-4.177, -0.742, 12.502], [-2.463, -6.101, 13.689], [-4.798, -3.986, 13.256], [-7.691, 0.525, 13.27], [-11.695, -5.31, 13.328], [-6.72, -1.948, 14.085], [-9.117, -6.898, 14.134], [-5.94, -6.684, 14.129], [-8.238, 3.024, 14.526], [-5.208, 1.06, 14.622], [-3.312, -1.738, 15.03], [-9.811, -3.569, 14.827], [-7.367, -4.486, 14.943], [-1.603, 1.503, 15.268], [-2.336, -4.176, 15.582], [-3.942, -7.885, 15.41], [-7.782, -8.244, 15.958], [-7.959, 0.174, 15.974], [-10.972, -5.957, 15.936], [-5.548, -1.233, 16.313], [-4.992, -4.202, 16.405], [-6.375, 2.931, 16.99], [-2.662, -6.37, 17.046], [-7.783, -2.663, 17.128], [-1.246, -0.842, 17.327], [-8.321, -5.724, 17.133], [-3.817, 0.818, 17.29], [-5.609, -7.474, 17.491], [-1.366, -3.69, 17.98], [-11.137, -3.667, 17.574], [-4.027, -1.991, 18.378], [-6.499, 0.014, 18.536], [-6.8, 5.126, 19.246], [-9.094, -0.871, 19.638], [-4.228, 3.24, 19.23], [-6.415, -2.858, 19.813], [-1.518, 1.376, 19.396], [-3.791, -4.77, 19.591], [-9.251, -3.954, 20.086], [-6.993, 2.32, 20.334], [-6.657, -5.867, 20.044], [-4.194, 0.331, 20.442], [-3.929, -7.762, 20.219], [-1.618, -1.618, 20.401], [-9.091, -6.572, 21.916], [-6.865, -0.629, 21.935], [-6.485, -8.479, 22.0], [-4.238, -2.527, 22.036], [-3.738, -10.452, 22.035], [-1.562, -4.44, 21.879], [-7.138, -3.732, 22.54], [-5.325, 1.799, 22.95], [-4.449, -5.596, 22.49], [-2.562, -0.143, 22.992], [-9.754, -1.813, 22.555], [-7.951, 3.662, 22.973]]}, "structure_relaxed_in_r2scan": {"lattice_angstrom": [[-8.004, 5.714, 0.0], [-4.002, -11.427, 0.0], [-3.664, -2.61, 42.195]], "species": ["Zr", "Zr", "Zr", "Zr", "Zr", "Zr", "Zr", "Zr", "Zr", "Zr", "Zr", "Zr", "P", "P", "Ga", "P", "P", "P", "Ga", "P", "P", "Zr", "Ga", "Zr", "Zr", "Zr", "Zr", "Zr", "Zr", "P", "Zr", "Zr", "Zr", "In", "In", "P", "Ga", "In", "In", "P", "P", "In", "P", "P", "P", "Ga", "P", "P", "Ga", "Ga", "Ga", "Ga", "In", "In", "In", "In", "In", "P", "P", "P", "P", "P", "Ga", "P", "Ga", "P", "Ga", "P", "Ga", "P", "Ga", "P", "P", "In", "P", "In", "P", "In", "P", "In", "P", "In", "Ga", "P", "Ga", "P", "Ga", "P", "Ga", "P", "Ga", "P", "P", "In", "P", "In", "P", "In", "P", "In", "P", "In", "Ga", "P", "Ga", "P", "Ga", "P", "Ga", "P", "Ga", "P", "P", "In", "P", "In", "P", "In", "P", "In", "P", "In", "Ga", "P", "Ga", "P", "Ga", "P", "Ga", "P", "Ga", "P", "P", "P", "P", "P", "P", "In", "In", "In", "In", "In", "Ga", "Ga", "P", "Ga", "Ga", "Ga", "P", "P", "P", "P", "P", "P", "P", "P", "In", "In", "Ga", "Zr", "In", "Ga", "Zr", "In", "Ga", "In", "Zr", "Zr", "Zr", "Zr", "Zr", "Zr", "Zr", "P", "Zr", "P", "P", "P", "Zr", "Ga", "P", "Zr", "Zr", "Zr", "Zr", "Zr", "Zr", "Zr", "Zr", "Zr", "Zr", "Zr", "Zr", "Zr", "Zr", "Zr", "Zr", "Zr", "Zr", "Zr", "Zr", "Zr", "Zr", "Zr", "Zr", "Zr", "Zr", "Zr", "Zr", "Zr", "Zr", "Zr", "Zr", "Zr", "Zr", "Zr", "Zr"], "cartesian_positions_angstrom": [[-8.14, -7.871, -17.738], [-5.911, -1.651, -17.904], [-3.09, -3.594, -17.952], [-8.651, 0.012, -17.834], [-10.693, -6.023, -17.539], [-5.489, -9.506, -17.376], [-3.372, -6.76, -17.063], [-5.84, -4.632, -17.27], [-8.662, -2.967, -16.942], [-6.906, 2.276, -17.043], [-4.168, 0.532, -16.9], [-1.667, -1.184, -16.92], [-11.114, -3.684, -16.517], [-5.82, -7.122, -16.31], [-8.349, -5.596, -16.038], [-3.695, -4.619, -15.673], [-6.459, -2.753, -15.583], [-9.511, -1.206, -15.187], [-9.319, 1.997, -15.407], [-7.671, 4.057, -15.352], [-5.41, 1.652, -14.993], [-7.089, -0.319, -14.987], [-2.088, 0.837, -14.795], [-4.096, -2.311, -14.79], [-7.581, -8.067, -14.609], [-3.938, -8.022, -14.414], [-10.803, -5.258, -14.303], [-5.671, -5.363, -14.207], [-8.234, -3.112, -13.833], [-8.195, -5.686, -13.597], [-1.462, -1.411, -13.35], [-7.062, 2.368, -13.215], [-4.454, 0.653, -12.837], [-5.751, -9.162, -12.417], [-1.888, -4.405, -12.556], [-3.825, -6.172, -12.36], [-7.572, -0.671, -12.321], [-5.81, -3.079, -12.092], [-10.646, -3.049, -11.974], [-7.345, 4.701, -11.986], [-3.651, -1.676, -11.951], [-8.682, -7.62, -11.704], [-6.012, 1.324, -10.516], [-1.976, 1.22, -10.094], [-6.067, -4.442, -9.959], [-3.988, -0.09, -10.009], [-2.003, -4.423, -9.942], [-10.02, -4.293, -9.879], [-4.02, -5.658, -9.974], [-8.098, -0.112, -9.981], [-7.915, 5.7, -9.894], [-8.074, -5.758, -9.934], [-5.964, 2.734, -8.157], [-6.027, -8.595, -8.056], [-6.031, -2.882, -8.0], [-2.006, -2.837, -8.018], [-10.017, -2.762, -7.914], [-4.039, -1.308, -8.002], [-4.053, -7.024, -8.01], [-7.959, 4.338, -7.978], [-8.03, -7.046, -7.941], [-7.974, -1.296, -7.948], [-8.004, -5.714, -6.003], [-6.003, 1.308, -6.003], [-8.004, 0.0, -6.003], [-10.005, -4.406, -6.003], [-4.002, -5.714, -6.003], [-2.001, 1.308, -6.003], [-4.002, 0.0, -6.003], [-6.003, -4.406, -6.003], [0.0, 0.0, -6.003], [-2.001, -4.406, -6.003], [-8.004, -7.021, -4.002], [-6.003, 2.857, -4.002], [-8.004, -1.308, -4.002], [-10.005, -2.857, -4.002], [-4.002, -7.021, -4.002], [-6.003, -8.57, -4.002], [-4.002, -1.308, -4.002], [-6.003, -2.857, -4.002], [-8.004, 4.406, -4.002], [-2.001, -2.857, -4.002], [-8.004, -5.714, -2.001], [-6.003, 1.308, -2.001], [-8.004, 0.0, -2.001], [-10.005, -4.406, -2.001], [-4.002, -5.714, -2.001], [-2.001, 1.308, -2.001], [-4.002, 0.0, -2.001], [-6.003, -4.406, -2.001], [0.0, 0.0, -2.001], [-2.001, -4.406, -2.001], [-8.004, -7.021, 0.0], [-6.003, 2.857, 0.0], [-8.004, -1.308, 0.0], [-10.005, -2.857, 0.0], [-4.002, -7.021, 0.0], [-6.003, -8.57, 0.0], [-4.002, -1.308, 0.0], [-6.003, -2.857, 0.0], [-8.004, 4.406, 0.0], [-2.001, -2.857, 0.0], [-8.004, -5.714, 2.001], [-6.003, 1.308, 2.001], [-8.004, 0.0, 2.001], [-10.005, -4.406, 2.001], [-4.002, -5.714, 2.001], [-2.001, 1.308, 2.001], [-4.002, 0.0, 2.001], [-6.003, -4.406, 2.001], [0.0, 0.0, 2.001], [-2.001, -4.406, 2.001], [-8.004, -7.021, 4.002], [-6.003, 2.857, 4.002], [-8.004, -1.308, 4.002], [-10.005, -2.857, 4.002], [-4.002, -7.021, 4.002], [-6.003, -8.57, 4.002], [-4.002, -1.308, 4.002], [-6.003, -2.857, 4.002], [-8.004, 4.406, 4.002], [-2.001, -2.857, 4.002], [-8.004, -5.714, 6.003], [-6.003, 1.308, 6.003], [-8.004, 0.0, 6.003], [-10.005, -4.406, 6.003], [-4.002, -5.714, 6.003], [-2.001, 1.308, 6.003], [-4.002, 0.0, 6.003], [-6.003, -4.406, 6.003], [0.0, 0.0, 6.003], [-2.001, -4.406, 6.003], [-8.024, -1.318, 7.955], [-8.004, -7.096, 7.942], [-8.009, 4.398, 7.98], [-4.013, -1.346, 7.974], [-4.028, -7.016, 8.003], [-6.04, 2.829, 8.012], [-10.019, -2.85, 8.029], [-5.974, -8.64, 8.083], [-6.023, -2.87, 8.047], [-2.021, -2.875, 8.028], [-7.889, -5.761, 9.823], [-8.074, -0.024, 9.941], [-5.995, 1.178, 9.9], [-7.948, 5.656, 9.991], [-4.021, -0.216, 10.069], [-4.108, -5.712, 10.0], [-2.017, 1.175, 10.061], [-9.966, -4.352, 10.102], [-6.047, -4.288, 10.157], [-2.072, -4.388, 10.064], [-8.301, -1.402, 11.888], [-7.724, 4.148, 11.879], [-7.697, -6.87, 11.978], [-4.194, -7.084, 11.938], [-2.07, -2.931, 12.198], [-5.755, 2.455, 12.028], [-10.371, -2.86, 12.039], [-7.868, -4.207, 12.226], [-6.105, -9.254, 12.395], [-4.208, -0.876, 12.502], [-2.441, -6.088, 13.665], [-4.848, -4.028, 13.201], [-7.682, 0.543, 13.239], [-11.619, -5.22, 13.307], [-6.735, -1.96, 14.042], [-9.16, -6.882, 14.079], [-5.986, -6.751, 14.121], [-8.284, 3.033, 14.593], [-5.155, 1.025, 14.565], [-3.265, -1.837, 15.024], [-9.765, -3.481, 14.867], [-7.362, -4.51, 14.95], [-1.56, 1.46, 15.297], [-2.297, -4.293, 15.596], [-3.953, -7.887, 15.417], [-7.764, -8.259, 15.851], [-7.887, 0.119, 15.934], [-10.977, -5.937, 15.94], [-5.522, -1.293, 16.263], [-4.924, -4.259, 16.351], [-6.341, 2.94, 16.939], [-2.546, -6.521, 17.115], [-7.73, -2.687, 17.175], [-1.259, -0.849, 17.345], [-8.324, -5.774, 17.117], [-3.846, 0.804, 17.247], [-5.649, -7.565, 17.505], [-1.348, -3.657, 17.917], [-11.191, -3.71, 17.598], [-4.054, -1.973, 18.365], [-6.504, -0.015, 18.486], [-6.759, 5.09, 19.235], [-9.098, -0.715, 19.7], [-4.225, 3.202, 19.301], [-6.368, -2.777, 19.873], [-1.603, 1.328, 19.418], [-3.726, -4.716, 19.583], [-9.222, -3.877, 20.111], [-7.007, 2.275, 20.325], [-6.646, -5.805, 20.011], [-4.25, 0.276, 20.492], [-3.939, -7.693, 20.123], [-1.687, -1.684, 20.432], [-9.067, -6.497, 21.902], [-6.929, -0.587, 21.987], [-6.439, -8.396, 21.99], [-4.223, -2.542, 22.086], [-3.717, -10.32, 22.008], [-1.577, -4.421, 21.988], [-7.114, -3.738, 22.525], [-5.234, 1.873, 22.95], [-4.419, -5.632, 22.451], [-2.451, -0.086, 22.983], [-9.796, -1.797, 22.518], [-7.824, 3.806, 22.895]]}}], "notes_on_the_results": {"notes": ["in cells 1, 2 and 3 the two interfaces together are rich in the semiconductor's anions, as the search could choose among a face's endings and add atoms; a real contact with fewer to draw on could have another barrier", "in all of its cells the two crystals have mixed, so the interface isn't abrupt: the barrier there is that of the mixed layer found, and not of the contact's own crystal and face, and the interface energy includes the heat of that reaction, as far as this thin cell and short search let it go", "the search could add or remove atoms at the chemical potentials given, as if from a reservoir, and the interface energy includes what that gained; had the two crystals been their only source, with pure elements left over or the alloy's proportions shifted, the same cells would give −1.90 J/m², or less if those elements reacted in turn"]}, "run_times": ["structure search with the learned potential PET-MAD, 5 runs (167 to 222 atoms): 484 to 922 s each on 16 vCPUs (AMD EPYC, Intel Xeon).", "r²SCAN relaxation in our DFT code, 2 runs (200 to 217 atoms): 286 to 637 s each on 60 vCPUs (Intel Xeon).", "r²SCAN single point in our DFT code (200 atoms): 311 s on 60 vCPUs (AMD EPYC).", "r²SCAN relaxation in our DFT code, 2 runs (167 to 178 atoms): 401 to 921 s each on 16 vCPUs (AMD EPYC, Intel Xeon).", "r²SCAN single point in our DFT code, 3 runs (167 to 217 atoms): 117 to 338 s each on 60 vCPUs (AMD EPYC, Intel Xeon)."]}